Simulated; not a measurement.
{"formula": "TlCoMnCl6", "space_group": "P1", "property": "relaxed structure and formation energy", "method": {"name": "r²SCAN+U+rVV10 (U = 2.3 eV on Co and 1.7 eV on Mn)", "program": "our DFT code", "known_error": "On oxides and halides with a U in our tests, it missed measured formation enthalpies by 0.03 eV per atom and volumes by 2% on average. Its competing phases and elements may have used any of our builds. Put on one zero, their energies agreed within 0.13 meV per atom in nine of ten, but about one magnetic run in fifty ended in another state."}, "notes": ["A learned potential took the relaxation's first steps, and DFT finished it. No distortion of lower symmetry was looked for, except any that an order of spins or orbitals brings, so the crystal may be unstable against one.", "The values with spin–orbit coupling rest on a further run, with no atom moved and the spins started along c. All the others leave it out. In our tests on six compounds, our DFT code and VASP differed by 0.01 eV per atom on average in the coupling's effect on the formation energy.", "The hull is built from a list of measured and predicted phases of these elements, in the same method. Most of those were relaxed by a learned potential and then loosely by DFT, which in a few left the potential's cell as it was.", "The energies of the metals with a U, and of O₂, F₂ and Cl₂, each have a shift that is fitted to measured formation enthalpies.", "A label such as Cl1 counts that element's sites, in the structure's order.", "The formation energy is relative to hcp Tl, Co's fitted energy, Mn's fitted energy and Cl₂'s fitted energy.", "Our list of phases has no other structure of this formula, so none was compared.", "In our tests on five chlorides and bromides, the gap in r²SCAN with a U was up to 1.5 eV too narrow.", "r²SCAN+U+rVV10 can choose the wrong magnetic order, or give one to a crystal that really has none."], "caution": "Some of these results are doubtful; see the notes after them.", "structure": {"cell": {"a": 6.229, "b": 6.237, "c": 6.838, "alpha": 90.57, "beta": 91.43, "gamma": 117.88}, "sites": [["Tl", "1a", 0, 0, 0], ["Co", "1a", 0.3311, 0.6817, 0.4998], ["Mn", "1a", 0.6691, 0.3354, 0.5027], ["Cl", "1a", 0.0042, 0.6257, 0.2833], ["Cl", "1a", 0.3701, 0.9946, 0.7202], ["Cl", "1a", 0.3781, 0.365, 0.3029], ["Cl", "1a", 0.6319, 0.6199, 0.7044], ["Cl", "1a", 0.6383, 0.0039, 0.3122], ["Cl", "1a", 0.9971, 0.3699, 0.6948]], "relaxed_in": "r²SCAN+U+rVV10 (U = 2.3 eV on Co and 1.7 eV on Mn)", "before_relaxation": {"source": "a calculated one from the Alexandria database", "space_group": "P1", "cell": {"a": 6.262, "b": 6.299, "c": 7.118, "alpha": 90.7, "beta": 91.97, "gamma": 117.27}, "sites": [["Tl", "1a", 0, 0, 0], ["Co", "1a", 0.3278, 0.6907, 0.4998], ["Mn", "1a", 0.6665, 0.3395, 0.5012], ["Cl", "1a", 0.0079, 0.6274, 0.2924], ["Cl", "1a", 0.3647, 0.9925, 0.7079], ["Cl", "1a", 0.3855, 0.3807, 0.3067], ["Cl", "1a", 0.6189, 0.6154, 0.6939], ["Cl", "1a", 0.6305, 0.0105, 0.3202], ["Cl", "1a", 0.9911, 0.3756, 0.6879]]}}, "values": {"formation_energy_eV_per_atom": -1.15, "energy_above_hull_meV_per_atom": 77, "band_gap_eV": 0.32, "gap_is_direct": false, "least_direct_gap_eV": 0.4, "density_g_per_cm3": 3.76, "volume_Å3_per_atom": 26.08, "magnetic_order": "ferrimagnetic", "kind_of_order_is_decided_in_this_method": false, "net_moment_μB_per_formula_unit": 1.0, "formation_energy_with_spin_orbit_eV_per_atom": -1.13, "band_gap_with_spin_orbit_eV": 0.31, "dimensions_of_bonding": 3, "is_polar": true, "nearest_neighbours_Å": {"Mn–Cl": 2.32, "Co–Cl": 2.37, "Tl–Cl": 3.04}, "neighbours": {"Tl": "6 Cl at 3.04 to 3.15 Å [TlCl₆ octahedron, angles 80 to 102°]", "Co": "6 Cl at 2.37 to 2.51 Å [CoCl₆ octahedron, angles 78 to 104°]", "Mn": "6 Cl at 2.32 to 2.59 Å [MnCl₆ octahedron, uneven bonds, angles 83 to 99°]", "Cl1, Cl2, Cl3, Cl4, Cl5 and Cl6": "1 Co at 2.37 to 2.51 Å, 1 Mn at 2.32 to 2.59 Å (Co–Cl–Mn 93 to 99°) and 1 Tl at 3.04 to 3.15 Å"}, "shortest_distances_of_other_pairs_Å": {"Co–Mn": 3.61}, "lowest_mixture_of_other_formulas": [{"formula": "CoCl2", "space_group": "R-3m", "share_of_atoms": 0.333, "formation_energy_eV_per_atom": -1.06, "structure_is_from": "the Materials Project"}, {"formula": "TlMnCl3", "space_group": "Pnma", "share_of_atoms": 0.278, "formation_energy_eV_per_atom": -1.48, "structure_is_from": "the Materials Project"}, {"formula": "TlCl3", "space_group": "C2/m", "share_of_atoms": 0.222, "formation_energy_eV_per_atom": -0.855, "structure_is_from": "the Materials Project"}, {"formula": "MnCl2", "space_group": "R-3m", "share_of_atoms": 0.167, "formation_energy_eV_per_atom": -1.635, "structure_is_from": "the Materials Project"}], "energy_above_that_mixture_meV_per_atom": 77}, "notes_on_the_results": {"notes": ["The crystal's structure is within 0.1 Å of space group C2.", "Through its 6 Cl, Tl shares corners with 6 Co and 6 Mn. Through its 6 Cl, Co shares edges with 3 Mn, and corners with 6 Tl. Through its 6 Cl, Mn shares edges with 3 Co, and corners with 6 Tl.", "The magnetic order is undecided, since the lowest states are too close to rank with confidence.", "The gap depends on the order: in r²SCAN+U+rVV10 and on the same k-points, another state, with opposed spins and no net moment, has a gap that is 0.17 eV wider.", "Occupations of the d shells' natural orbitals, out of 1 for each spin, with U = 2.3 eV on Co and 1.7 eV on Mn: Co, majority 1.00 × 5 and minority 0.99 × 2, 0.14, 0.13, 0.04; Mn, majority 1.00 × 3, 0.99, 0.66 and minority 0.22, 0.14, 0.06, 0.05, 0.04.", "The electrons with a U may settle in several states, and this is the lowest that a search found in this cell.", "The band gap is indirect, from a point near k = (0.13, 0.12, −0.48) to a point near k = (−0.29, 0.23, 0.06). Both edges of the gap belong to the majority spin. The least direct gap within one spin lies at the zone-boundary point k = (0.5, −0.5, 0). Here k is in the reciprocal axes of the conventional cell.", "Spin–orbit coupling changes the gap by at most a third, and on average narrows the direct gaps by under a third of the least one, so the bands are taken not to be inverted by it."]}, "run_times": {"relaxation_and_ground_state": ["The learned potential PET-OMat, first guess at the structure, which DFT may not use (9 atoms): 8 s on 4 vCPUs (Intel Xeon).", "Our DFT code, r²SCAN+U+rVV10 single point, 25 runs (spin-polarised): from 10 s (18 atoms, 32 k-points, light settings) to 58 s (36 atoms, 15 k-points, light settings) on 16 vCPUs, summing to 8.5 min.", "Our DFT code, r²SCAN+U+rVV10 single point, 3 runs (9 atoms, spin-polarised): from 18 s (3×3×3 k-mesh, light settings) to 58 s (48 k-points) on 4 vCPUs (Intel Xeon), summing to 96 s.", "Our DFT code, r²SCAN+U+rVV10 search for the lowest filling of the orbitals, 2 runs (9 atoms, spin-polarised, light settings): 50 s (18 k-points) and 3.7 min (12 k-points) on 4 vCPUs (Intel Xeon).", "Our DFT code, r²SCAN+U+rVV10 relaxation, 7 runs (spin-polarised): from 24 s (9 atoms, 192 k-points, 2 steps) to 2.5 min (18 atoms, 50 k-points, 9 steps) on 16 vCPUs, summing to 9.8 min.", "Our DFT code, r²SCAN+U+rVV10 single point with band energies, 4 runs (9 atoms, spin-polarised): from 22 s (60 k-points, bands at 21 k-points) to 63 s (192 k-points, bands at 324 k-points) on 16 vCPUs (Intel Xeon), summing to 2.8 min.", "Our DFT code, r²SCAN+U+rVV10+SOC single point with band energies, 2 runs (9 atoms, 60 k-points): 33 s (bands at 21 k-points) and 1.8 min (with a search for the band edges over many further k-points) on 16 vCPUs.", "Together these used 6.7 vCPU-hours."]}}